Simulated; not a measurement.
{"formula": "RbAuO2", "space_group": "Cmcm", "property": "quasiparticle band gap", "method": {"name": "G₀W₀ from r²SCAN, without phonons or spin–orbit coupling, but for the values that name the coupling", "program": "dft", "known_error": "In our tests on 25 oxides such as SnO₂, CaO and LaAlO₃, G₀W₀ from r²SCAN missed 12 measured band gaps by 0.4 eV on average, either way, and lay 0.3 above 13 edges of absorption."}, "notes": ["For the gap with spin–orbit coupling, each band edge is moved as the coupling moves it in r²SCAN.", "Excitons absorb light below this gap: by some tens of meV in a covalent semiconductor, by up to several tenths of an eV in an oxide, and by 1 to 4 eV where molecular ions or separate groups, such as NO₂⁻ or VO₄³⁻, hold them.", "The DFT code gives the quasiparticle levels, and our own scripts extrapolate them in plane waves and k-points and interpolate them onto a denser mesh of k-points.", "Coordinates of k are in the reciprocal axes of the conventional cell."], "caution": "Some of these results are doubtful; see the notes after them.", "values": {"band_gap_eV": 4.09, "gap_type": "indirect", "valence_top_at": "near k = (0.33, 0, 0)", "conduction_bottom_at": "zone-boundary point k = (0, 1, 0.5)", "least_direct_gap_eV": 4.56, "least_direct_gap_at": "near k = (0, 1, 0.37)", "numerical_error_eV": 0.09, "quasiparticle_weight_at_valence_top": 0.75, "quasiparticle_weight_at_conduction_bottom": 0.78, "gap_between_the_same_states_in_r²SCAN_eV": 1.97, "gap_between_the_same_states_with_bare_exchange_eV": 11.5, "band_gap_with_spin_orbit_eV": 4.12, "least_direct_gap_with_spin_orbit_eV": 4.58}, "structure": {"cell": {"a": 4.674, "b": 12.279, "c": 6.034}, "sites": [["Rb", "4c", 0, 0.2, 0.25], ["Au", "4c", 0, 0.4975, 0.25], ["O", "8f", 0, 0.3921, -0.0048]], "relaxed_in": "r²SCAN", "starting_structure": "a measured one from the Crystallography Open Database"}, "ground_state": {"method": "r²SCAN", "program": "dft", "energy_above_hull_meV_per_atom": 0, "band_gap_eV": 1.95, "band_gap_with_spin_orbit_eV": 1.98, "magnetic_order": "none"}, "notes_on_the_results": {"notes": ["On 48 k-points, with the screening and the empty bands cut off at 100 eV, G₀W₀'s gap is an unconverged 3.94 eV. Extrapolating the mesh, from 32 and 48 points, changes that by −0.01 eV. Extrapolating the basis, by runs with harder PAW files and cutoffs of up to 260 eV on a coarser mesh, and by a remainder that is fitted to higher cutoffs in small cells, changes it by +0.17 eV. The numerical error is about ±0.09 eV, mostly from carrying the basis's effect from the coarser mesh to the edge states.", "G₀W₀ more than doubles r²SCAN's gap, so it depends more than usual on that start. In our tests on 14 such crystals, a start from HSE06 gave 0.1 to 1.3 eV more, with a median of 0.45."]}, "run_times": {"this_property": ["G₀W₀@r²SCAN quasiparticle energies with their ground state, 6 runs (8 atoms): from 10 s (4 k-points, 433 bands, 100 eV screening cutoff) to 84 s (4 k-points, 1,688 bands, 260 eV screening cutoff) on 4 vCPUs (Intel Xeon), summing to 4.5 min.", "r²SCAN single point with band energies, 2 runs (8 atoms, 48 k-points): 7 s (bands at 12 k-points) and 10 s (bands at 4 k-points) on 4 vCPUs (Intel Xeon).", "r²SCAN+SOC single point with band energies (8 atoms, 48 k-points, with a search for the band edges over many further k-points): 6 s on 16 vCPUs (AMD EPYC).", "Together these used 21 vCPU-minutes."]}}